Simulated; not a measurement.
{"material": "amorphous Hf₅₅Lu₃₄Al₁₁ oxide", "nominal_atomic_percent": {"Al": 3.96, "Hf": 19.82, "Lu": 12.25, "O": 63.96}, "how_its_cells_were_made": "The learned potential PET-MAD-S 1.6 cooled 6 melts of about 99 atoms (starting temperature 4100 to 4500 K) at 91 to 99 K/ps, with its pressure corrected to DFT's, to 45% of their starting temperature, and then to 300 K in a few ps. VASP, in r²SCAN+rVV10 without spin, then relaxed each glass's atoms and volume at 0 K. Springs kept the hot anions from pairing. So fast a quench leaves more disorder than a real glass has, and the composition may really crystallise or unmix.", "cells": 6, "density": {"method": "The volume that VASP's r²SCAN+rVV10 gave after the learned potential's quench.", "known_error": "It was 4% from the measured density (root mean square) in 45 oxide glasses and dense films.", "g_per_cm3": 8.66}, "thermal_conductivity": {"method": "Calculated by the harmonic theory of Allen and Feldman, in r²SCAN+rVV10 without spin, by our plane-wave PAW DFT code. That relaxed each cell's atoms again at its volume, to 0.003 eV/Å, and found its force constants by perturbation theory, at 500 eV and Γ. They were interpolated to 4×4×4 wavevectors, with the long-ranged forces of the Born charges. A mode's diffusivity sums its couplings to the others by the heat flux, and we gave that sum's delta function a Gaussian's standard deviation of 1.1 to 1.2 meV, which is four spacings of the lower half of the modes. The modes have Bose–Einstein statistics, and the structure is frozen at every temperature. Anharmonicity, the long free paths of sound waves, any electrons' heat and a film's interfaces are left out.", "known_error": "It usually reads low, and it failed its check on films. For about 55 bulk oxide glasses at room temperature, it gave a median 0.8 of the measured value, and 0.65 to 1.1 for eight in ten. About a quarter of those were measured as diffusivities, which we multiplied by our own heat capacities. For 19 oxide and nitride films the median was 0.8 too, but that range was 0.5 to 1.6, and it predicted the changes between one laboratory's films no better than assuming none. In–Zn and In–Ga–Zn oxides read 0.45 to 0.75, and no oxide of Hf or Zr could be checked. Other temperatures are nearly unchecked, and the cold values can be much lower still, as Si₃N₄'s was at 100 K.", "numerical_tests": "In tests on three to fourteen oxide cells each, other k-points, a higher cutoff or HSE06 moved the value at 300 K by under 2%. Twice the atoms moved Al₂O₃'s by 2%, and SiO₂'s by −1 ± 8%. VASP's force constants, with our own sum, agreed within 3% in two cells.", "at_300_k_w_per_m_k": 0.75, "its_standard_error_over_the_cells": 0.02, "by_cell_at_300_k_w_per_m_k": {"1": 0.76, "2": 0.721, "3": 0.817, "4": 0.707, "5": 0.747, "6": 0.745}, "thermal_diffusivity_at_300_k_mm2_per_s": 0.309, "by_temperature_w_per_m_k": {"100 K": 0.378, "150 K": 0.514, "200 K": 0.618, "250 K": 0.695, "300 K": 0.75, "400 K": 0.819, "500 K": 0.857, "600 K": 0.88}}, "minimum_thermal_conductivity": {"method": "Cahill and Pohl's formula, for comparison, with the speeds of sound from Voigt's averages of VASP's r²SCAN+rVV10 elastic constants. For those a learned potential proposed how the ions follow a strain.", "known_error": "For about 75 oxides and nitrides, the value at 300 K was a median 1.0 times the measured one, and 0.7 to 1.6 for eight in ten. Such cells' Young's moduli average about a fifth under the measured ones, so the speeds are probably a tenth low.", "longitudinal_and_transverse_speeds_km_per_s": [4.67, 2.44], "at_300_k_w_per_m_k": 0.87, "at_high_temperature_w_per_m_k": 0.96}, "thermodynamics": {"method": "Our harmonic sums over the same r²SCAN+rVV10 modes of our DFT code, at constant volume.", "known_error": "They weren't checked against measurements. They leave out anharmonicity, expansion, the glass transition and the configurational entropy.", "heat_capacity_j_per_g_k": {"100 K": 0.122, "150 K": 0.178, "200 K": 0.222, "250 K": 0.255, "300 K": 0.28, "400 K": 0.311, "500 K": 0.328, "600 K": 0.339}, "vibrational_entropy_at_300_k_j_per_k_and_mole_of_atoms": 21.0, "zero_point_energy_mev_per_atom": 66.5}, "vibrations": {"method": "Our sums over the same harmonic r²SCAN+rVV10 modes and Allen–Feldman diffusivities of our DFT code, with the cells pooled. A participation ratio is 1 where all atoms share a mode's energy equally.", "known_error": "They weren't checked against measurements. In four cells of various glasses, VASP's wavenumbers agreed within about 5 cm⁻¹ (root mean square). So small a cell describes the lowest band poorly, and overstates a localised mode's participation ratio.", "columns": ["per cent of the modes", "their mean diffusivity in mm²/s", "per cent of the conductivity at 300 K", "their mean participation ratio at Γ", "per cent of the infrared intensity at Γ, by the Born charges of every cell"], "by_wavenumber_per_cm": {"0 to 50": [2.1, 0.734, 6.5, 0.17, 0.1], "50 to 100": [9.5, 0.425, 16.9, 0.23, 0.7], "100 to 150": [10.6, 0.351, 15.4, 0.26, 1.6], "150 to 200": [9.2, 0.29, 10.6, 0.32, 3.0], "200 to 250": [7.1, 0.219, 6.0, 0.34, 6.1], "250 to 300": [6.7, 0.251, 6.2, 0.32, 11.0], "300 to 350": [6.7, 0.281, 6.5, 0.31, 12.2], "350 to 400": [7.0, 0.287, 6.5, 0.32, 13.9], "400 to 450": [7.0, 0.285, 6.1, 0.32, 11.5], "450 to 500": [7.0, 0.278, 5.4, 0.31, 10.0], "500 to 550": [6.0, 0.276, 4.3, 0.29, 8.0], "550 to 600": [5.1, 0.278, 3.3, 0.27, 7.0], "600 to 650": [4.1, 0.277, 2.4, 0.26, 4.3], "650 to 700": [3.6, 0.275, 1.9, 0.24, 3.3], "700 to 750": [3.3, 0.216, 1.2, 0.19, 2.4], "750 to 800": [2.7, 0.149, 0.6, 0.13, 2.0], "800 to 850": [1.7, 0.11, 0.3, 0.08, 1.9], "850 to 900": [0.6, 0.068, 0.0, 0.04, 0.9]}}, "dielectric_response": {"method": "Perturbation theory in r²SCAN+rVV10 by our DFT code, on a shifted 2×2×2 mesh, with the ions' part from the harmonic modes at Γ. One soft mode can dominate that part in a cell, so these are medians over every cell.", "known_error": "These weren't themselves checked against measurements. In 356 oxide cells both constants were a median 2% above those of a method in VASP, whose static constant erred by about 25% against measured oxides. That one was 1.6 to 1.8 times too high for five of nine films with much La or Zr, and only 0.4 to 0.6 of the four highest measured constants, those of Nb₂O₅, SrTa₂O₆, LaLuO₃ and a bismuth borate.", "electronic_dielectric_constant": 3.93, "static_dielectric_constant": 16.0, "mean_born_charges_e": {"Al": 2.88, "Hf": 4.81, "Lu": 3.69, "O": -2.37}}, "run_times": ["r²SCAN+rVV10 relaxation, perturbation theory with a field and Allen–Feldman sums in our DFT code, 6 runs (97 to 100 atoms): 684 to 873 s each on 16 vCPUs (AMD EPYC)."]}